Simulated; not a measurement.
{"pair": "Rh–I", "atomic_numbers": [45, 53], "series": ["Short-range repulsion between Rh and another atom", "Short-range repulsion between I and another atom"], "about": "The energy of two neutral atoms as they're pushed together, over that of the separate atoms in the same method. It sets how an ion scatters and slows in plasma etching, sputtering and implantation. Each value is that of the lowest electronic state found with the nuclei at rest. A real collision can be too fast to stay in that state, and can eject electrons, and in a solid the neighbours change the last few eV.", "method": "All-electron calculations in PySCF, spin-unrestricted, with scalar relativity (spin-free X2C), Gaussian nuclei, density fitting and no spin–orbit coupling. The basis is Dyall's uncontracted all-electron triple-zeta one, to which we added even-tempered diffuse functions, and d and f functions in its gaps. It has no counterpoise correction. Of the functionals, r²SCAN is the main one, and only ωB97M-V has a term for dispersion.", "search": "At each distance r²SCAN searched the spins and the numbers of filled σ, π, δ and φ orbitals, in the like double-zeta basis, with real orbitals and the symmetry C2v. It moved one electron at a time, tried the neighbouring distances' configurations and orbitals, and tried opposite spins on the two atoms. The other methods ranked up to twelve of its configurations within 2 eV of its lowest, in that basis. Its own lowest few and each of theirs were then run in the triple-zeta basis, where each method gives its lowest. They all start from r²SCAN's orbitals, so they can miss a state that it puts higher or lacks, as where Hartree–Fock would part the two spins further, or slide into another of the same symmetry. No solution's stability was tested, so one may be a saddle point, and too high. For each free atom, up to eight within 2 eV were run in every method. A d-block atom was also run from every high-spin filling of its s and d orbitals, and of their hybrids. Under about 100 eV, Hartree–Fock then made a like search of its own for the pair, and gives the lower of its two results. MP2 and CCSD(T) weren't run on that search's states.", "correlated_methods": "CCSD(T) is unrestricted MP2 in the triple-zeta basis, plus the difference between CCSD(T) and MP2 in the double-zeta one, without its highest empty orbitals. For the pair it's the lowest over the configurations that are lowest in r²SCAN, ωB97M-V or MP2. A run with an amplitude over 0.6 has broken down, and isn't counted, for the pair or for an atom. CCSD(T) also needs the same Hartree–Fock determinant in both bases. So under 100 eV it isn't given where a jump in the difference between their MP2 correlation energies suggests otherwise, as at about 0.2% of points. MP2 and CCSD(T) correlate the outer 32 of the 98 electrons, and are given only at distances where a gap still lies between those and the rest. In MP2 tests of four heavy pairs that freeze shallow shells, that raised the repulsion by up to 4% at 20 to 110 eV, and by up to 16% at a few eV.", "formulas": "ZBL, Kr–C and Molière aren't calculations of this pair. They're the general screened Coulomb formulas that simulators of sputtering and implantation use, with the last two on Firsov's screening length, as in SDTrimSP's manual (Mutzke et al., report IPP 2019-02).", "numerical_checks": "A sample of 89 pairs was searched again, about twice as widely. Atoms with open d shells are the hardest to search, and there is one such atom in 39 of those pairs, and two in 14. Of the sample's 1845 distances, the second search was over 0.05 eV lower at 5 (at worst by 0.08 eV, for Mg–La at 2.2 Å, or 4% of its energy of 2.11 eV), and the first at 4 (at worst by 0.12 eV, for Br–Zr at 2 Å, or 7.1% of its energy of -1.67 eV). At 24 test geometries of 12 pairs, a much finer grid, exact integrals on the same density, and dropping fewer nearly dependent functions each moved r²SCAN's repulsion by at most 0.004 eV, and at most 0.7%.", "lab_check": "This sort of pair hasn't been checked against measurements, which we have only for pairs of noble gases. Pairs of noble gases missed our check against 26 curves of 14 pairs, which were fitted to the scattering of fast beams between 1954 and 1974, and mostly come from one review (Leonas, Sov. Phys. Usp. 15, 266 (1973)). At the middles of those curves, from 0.4 to 78 eV, r²SCAN's closest approach is off by a mean 5.4% (the mark was 5%, the signed mean is +3.7% and the worst 13%), CCSD(T)'s by 5.4% and the ZBL formula's by 9.7%. In its changes between pairs, of a mean 0.61 Å, r²SCAN is off by 21% (the mark was a third), with the right sign in 219 of the 222 over 0.1 Å.", "free_atoms_in_r²SCAN": {"Rh": {"spin": 3, "highest_filled_level_eV": -4.94, "spin_in_other_methods": {"LDA": 1}}, "I": {"spin": 1, "highest_filled_level_eV": -7.0}}, "energies_eV": [{"distance_Å": 0.35, "r²SCAN": 8967.2, "LDA": 8940.9, "PBE0": 8961.5, "ωB97M-V": 8966.8, "Hartree–Fock": 8983.7, "ZBL": 9226.8, "Kr–C": 8556.4, "Molière": 9645.4}, {"distance_Å": 0.4, "r²SCAN": 6197.5, "LDA": 6175.8, "PBE0": 6193.5, "ωB97M-V": 6197.8, "Hartree–Fock": 6213.5, "ZBL": 6367.6, "Kr–C": 5867.2, "Molière": 6916.1}, {"distance_Å": 0.45, "r²SCAN": 4483.8, "LDA": 4465.7, "PBE0": 4481.1, "ωB97M-V": 4484.8, "Hartree–Fock": 4500.0, "ZBL": 4518.3, "Kr–C": 4130.8, "Molière": 5066.0}, {"distance_Å": 0.5, "r²SCAN": 3336.2, "LDA": 3320.4, "PBE0": 3334.5, "ωB97M-V": 3337.7, "Hartree–Fock": 3353.4, "ZBL": 3279.3, "Kr–C": 2972.5, "Molière": 3769.3}, {"distance_Å": 0.6, "r²SCAN": 1900.1, "LDA": 1886.3, "PBE0": 1898.3, "ωB97M-V": 1901.1, "Hartree–Fock": 1916.4, "ZBL": 1820.4, "Kr–C": 1621.8, "Molière": 2157.3}, {"distance_Å": 0.7, "r²SCAN": 1095.7, "LDA": 1085.1, "PBE0": 1095.0, "ωB97M-V": 1097.3, "Hartree–Fock": 1109.3, "ZBL": 1065.2, "Kr–C": 933.1, "Molière": 1273.3}, {"distance_Å": 0.8, "r²SCAN": 660.3, "LDA": 652.5, "PBE0": 660.2, "ωB97M-V": 661.9, "Hartree–Fock": 672.8, "ZBL": 648.2, "Kr–C": 557.9, "Molière": 767.9}, {"distance_Å": 0.9, "r²SCAN": 416.4, "LDA": 410.3, "PBE0": 416.3, "ωB97M-V": 417.5, "Hartree–Fock": 426.0, "ZBL": 406.8, "Kr–C": 343.1, "Molière": 470.6}, {"distance_Å": 1.0, "r²SCAN": 268.5, "LDA": 263.3, "PBE0": 268.5, "ωB97M-V": 269.3, "Hartree–Fock": 276.5, "MP2": 268.7, "CCSD(T)": 270.6, "ZBL": 262.0, "Kr–C": 215.4, "Molière": 292.0}, {"distance_Å": 1.1, "r²SCAN": 173.0, "LDA": 168.6, "PBE0": 173.0, "ωB97M-V": 173.7, "Hartree–Fock": 180.2, "MP2": 172.4, "CCSD(T)": 174.4, "ZBL": 172.6, "Kr–C": 137.3, "Molière": 183.1}, {"distance_Å": 1.2, "r²SCAN": 111.0, "LDA": 107.3, "PBE0": 111.0, "ωB97M-V": 111.4, "Hartree–Fock": 117.0, "MP2": 110.0, "CCSD(T)": 111.8, "ZBL": 116.0, "Kr–C": 88.62, "Molière": 115.7}, {"distance_Å": 1.3, "r²SCAN": 71.19, "LDA": 68.02, "PBE0": 71.23, "ωB97M-V": 71.71, "Hartree–Fock": 76.48, "MP2": 70.01, "CCSD(T)": 71.78, "ZBL": 79.42, "Kr–C": 57.72, "Molière": 73.64}, {"distance_Å": 1.4, "r²SCAN": 44.68, "LDA": 41.89, "PBE0": 44.84, "ωB97M-V": 45.34, "Hartree–Fock": 49.86, "MP2": 43.37, "CCSD(T)": 45.05, "ZBL": 55.28, "Kr–C": 37.87, "Molière": 47.15}, {"distance_Å": 1.5, "r²SCAN": 27.6, "LDA": 25.11, "PBE0": 27.78, "ωB97M-V": 28.17, "Hartree–Fock": 32.35, "MP2": 26.31, "CCSD(T)": 27.84, "ZBL": 39.07, "Kr–C": 25.0, "Molière": 30.34}, {"distance_Å": 1.6, "r²SCAN": 16.53, "LDA": 14.28, "PBE0": 16.73, "ωB97M-V": 17.03, "Hartree–Fock": 20.94, "MP2": 15.36, "CCSD(T)": 16.71, "ZBL": 28.0, "Kr–C": 16.59, "Molière": 19.62}, {"distance_Å": 1.8, "r²SCAN": 4.657, "LDA": 2.746, "PBE0": 4.86, "ωB97M-V": 5.028, "Hartree–Fock": 8.405, "MP2": 3.939, "CCSD(T)": 4.796, "ZBL": 14.9, "Kr–C": 7.396, "Molière": 8.29}, {"distance_Å": 2.0, "r²SCAN": -0.279, "LDA": -1.905, "PBE0": -0.095, "ωB97M-V": -0.031, "Hartree–Fock": 2.596, "MP2": -0.55, "CCSD(T)": -0.15, "ZBL": 8.242, "Kr–C": 3.34, "Molière": 3.547}, {"distance_Å": 2.2, "r²SCAN": -2.213, "LDA": -3.542, "PBE0": -2.05, "ωB97M-V": -2.079, "Hartree–Fock": -0.155, "MP2": -2.247, "CCSD(T)": -2.016, "ZBL": 4.699, "Kr–C": 1.524, "Molière": 1.533}], "closest_approach": {"about": "The turning point of a head-on collision with that energy in the centre-of-mass frame, by interpolating each method's energies.", "values": [{"energy_eV": 1, "distance_Å": {"r²SCAN": 1.928, "LDA": 1.855, "PBE0": 1.937, "ωB97M-V": 1.942, "Hartree–Fock": 2.075, "MP2": 1.907, "CCSD(T)": 1.933, "ZBL": 2.791, "Kr–C": 2.308, "Molière": 2.303}, "formulas'_errors_in_%_of_r²SCAN's_distance": {"ZBL": 44.8, "Kr–C": 19.8, "Molière": 19.5}, "of_the_methods_but_Hartree–Fock": {"spread_in_%_of_r²SCAN's_distance": 4.5, "against_ZBL": "all stop the atoms closer together"}}, {"energy_eV": 3, "distance_Å": {"r²SCAN": 1.849, "LDA": 1.793, "PBE0": 1.856, "ωB97M-V": 1.861, "Hartree–Fock": 1.982, "MP2": 1.829, "CCSD(T)": 1.854, "ZBL": 2.366, "Kr–C": 2.027, "Molière": 2.04}, "formulas'_errors_in_%_of_r²SCAN's_distance": {"ZBL": 27.9, "Kr–C": 9.6, "Molière": 10.3}, "of_the_methods_but_Hartree–Fock": {"spread_in_%_of_r²SCAN's_distance": 3.7, "against_ZBL": "all stop the atoms closer together"}}, {"energy_eV": 10, "distance_Å": {"r²SCAN": 1.688, "LDA": 1.655, "PBE0": 1.692, "ωB97M-V": 1.695, "Hartree–Fock": 1.765, "MP2": 1.672, "CCSD(T)": 1.691, "ZBL": 1.933, "Kr–C": 1.725, "Molière": 1.756}, "formulas'_errors_in_%_of_r²SCAN's_distance": {"ZBL": 14.5, "Kr–C": 2.2, "Molière": 4.0}, "of_the_methods_but_Hartree–Fock": {"spread_in_%_of_r²SCAN's_distance": 2.4, "against_ZBL": "all stop the atoms closer together"}}, {"energy_eV": 30, "distance_Å": {"r²SCAN": 1.483, "LDA": 1.466, "PBE0": 1.484, "ωB97M-V": 1.487, "Hartree–Fock": 1.517, "MP2": 1.474, "CCSD(T)": 1.485, "ZBL": 1.579, "Kr–C": 1.456, "Molière": 1.503}, "formulas'_errors_in_%_of_r²SCAN's_distance": {"ZBL": 6.5, "Kr–C": -1.8, "Molière": 1.3}, "of_the_methods_but_Hartree–Fock": {"spread_in_%_of_r²SCAN's_distance": 1.4, "against_ZBL": "all stop the atoms closer together"}}, {"energy_eV": 100, "distance_Å": {"r²SCAN": 1.224, "LDA": 1.216, "PBE0": 1.224, "ωB97M-V": 1.225, "Hartree–Fock": 1.237, "MP2": 1.221, "CCSD(T)": 1.225, "ZBL": 1.239, "Kr–C": 1.172, "Molière": 1.232}, "formulas'_errors_in_%_of_r²SCAN's_distance": {"ZBL": 1.2, "Kr–C": -4.2, "Molière": 0.7}, "of_the_methods_but_Hartree–Fock": {"spread_in_%_of_r²SCAN's_distance": 0.8, "against_ZBL": "all stop the atoms closer together"}}, {"energy_eV": 300, "distance_Å": {"r²SCAN": 0.975, "LDA": 0.97, "PBE0": 0.975, "ωB97M-V": 0.975, "Hartree–Fock": 0.981, "ZBL": 0.969, "Kr–C": 0.928, "Molière": 0.994}, "formulas'_errors_in_%_of_r²SCAN's_distance": {"ZBL": -0.6, "Kr–C": -4.7, "Molière": 2.0}, "of_the_methods_but_Hartree–Fock": {"spread_in_%_of_r²SCAN's_distance": 0.5, "against_ZBL": "all stop the atoms farther apart"}}, {"energy_eV": 1000, "distance_Å": {"r²SCAN": 0.717, "LDA": 0.716, "PBE0": 0.717, "ωB97M-V": 0.718, "Hartree–Fock": 0.72, "ZBL": 0.712, "Kr–C": 0.687, "Molière": 0.747}, "formulas'_errors_in_%_of_r²SCAN's_distance": {"ZBL": -0.7, "Kr–C": -4.2, "Molière": 4.2}, "of_the_methods_but_Hartree–Fock": {"spread_in_%_of_r²SCAN's_distance": 0.3, "against_ZBL": "all stop the atoms farther apart"}}, {"energy_eV": 3000, "distance_Å": {"r²SCAN": 0.518, "LDA": 0.517, "PBE0": 0.518, "ωB97M-V": 0.518, "Hartree–Fock": 0.519, "ZBL": 0.514, "Kr–C": 0.4986, "Molière": 0.54}, "formulas'_errors_in_%_of_r²SCAN's_distance": {"ZBL": -0.8, "Kr–C": -3.8, "Molière": 4.2}, "of_the_methods_but_Hartree–Fock": {"spread_in_%_of_r²SCAN's_distance": 0.2, "against_ZBL": "all stop the atoms farther apart"}}]}, "momentum_transfer_cross_section": {"about": "The classical scattering integral of 1 − cos θ over the impact area, at that energy in the centre-of-mass frame, by our own quadrature. A calculated curve counts only where it's positive, so the pair's attraction is left out. The nuclear stopping is the energy that the moving atom loses to one at rest, integrated over the impact area, and so is that area times half its loss in a head-on collision. It's for the elements' mean masses, and leaves out electronic stopping.", "values": [{"energy_eV": 100, "area_Å²": {"r²SCAN": 5.35, "LDA": 5.28, "PBE0": 5.35, "ωB97M-V": 5.37, "Hartree–Fock": 5.49, "MP2": 5.32, "CCSD(T)": 5.37, "ZBL": 5.57, "Kr–C": 4.92, "Molière": 5.37}, "formulas'_errors_in_%_of_r²SCAN's_area": {"ZBL": 4.0, "Kr–C": -8.1, "Molière": 0.2}, "nuclear_stopping": {"Rh on I": {"energy_in_the_laboratory_eV": 181, "eV_Å²": {"r²SCAN": 479.0, "ZBL": 498.0}}, "I on Rh": {"energy_in_the_laboratory_eV": 223, "eV_Å²": {"r²SCAN": 591.0, "ZBL": 615.0}}}}, {"energy_eV": 300, "area_Å²": {"r²SCAN": 3.52, "LDA": 3.49, "PBE0": 3.52, "ωB97M-V": 3.52, "Hartree–Fock": 3.57, "ZBL": 3.47, "Kr–C": 3.17, "Molière": 3.59}, "formulas'_errors_in_%_of_r²SCAN's_area": {"ZBL": -1.3, "Kr–C": -9.8, "Molière": 2.0}, "nuclear_stopping": {"Rh on I": {"energy_in_the_laboratory_eV": 543, "eV_Å²": {"r²SCAN": 946.0, "ZBL": 933.0}}, "I on Rh": {"energy_in_the_laboratory_eV": 670, "eV_Å²": {"r²SCAN": 1170.0, "ZBL": 1150.0}}}}, {"energy_eV": 1000, "area_Å²": {"r²SCAN": 1.98, "LDA": 1.96, "PBE0": 1.97, "ωB97M-V": 1.98, "Hartree–Fock": 1.99, "ZBL": 1.94, "Kr–C": 1.8, "Molière": 2.11}, "formulas'_errors_in_%_of_r²SCAN's_area": {"ZBL": -1.8, "Kr–C": -8.8, "Molière": 7.0}, "nuclear_stopping": {"Rh on I": {"energy_in_the_laboratory_eV": 1811, "eV_Å²": {"r²SCAN": 1770.0, "ZBL": 1740.0}}, "I on Rh": {"energy_in_the_laboratory_eV": 2233, "eV_Å²": {"r²SCAN": 2180.0, "ZBL": 2140.0}}}}, {"energy_eV": 3000, "area_Å²": {"r²SCAN": 1.08, "LDA": 1.07, "PBE0": 1.08, "ωB97M-V": 1.08, "Hartree–Fock": 1.08, "ZBL": 1.05, "Kr–C": 0.985, "Molière": 1.17}, "formulas'_errors_in_%_of_r²SCAN's_area": {"ZBL": -2.3, "Kr–C": -8.6, "Molière": 8.4}, "nuclear_stopping": {"Rh on I": {"energy_in_the_laboratory_eV": 5433, "eV_Å²": {"r²SCAN": 2890.0, "ZBL": 2830.0}}, "I on Rh": {"energy_in_the_laboratory_eV": 6700, "eV_Å²": {"r²SCAN": 3570.0, "ZBL": 3490.0}}}}]}, "electronic_states": {"about": "In r²SCAN. The screening is the energy as a share of the bare nuclei's repulsion. The spin is the excess of electrons with one spin over those with the other, or 2S. Where S² is well over S(S + 1), the determinant mixes several spin states, and its spin needn't be the true ground state's. Other methods' spins are given where their lowest configuration's differs. A dipole is positive if the second atom's end is. The next configuration's energy is over the lowest's, and is given only where one that was run lies within 1 eV. It has to differ in its numbers of σ, π, δ or φ electrons, or of doubly filled orbitals.", "values": [{"distance_Å": 0.35, "screening": 0.0914, "electrons": "36 σ, 39 π, 19 δ, 4 φ", "spin": 2, "S²": 2.01, "highest_filled_level_eV": -4.13, "dipole_D": -3.31, "spin_in_other_methods": {"Hartree–Fock": 4}, "next_configuration_eV": 0.33, "starts_tried": 23}, {"distance_Å": 0.4, "screening": 0.0722, "electrons": "36 σ, 38 π, 20 δ, 4 φ", "spin": 2, "S²": 2.01, "highest_filled_level_eV": -4.53, "dipole_D": -3.29, "starts_tried": 24}, {"distance_Å": 0.45, "screening": 0.0588, "electrons": "36 σ, 38 π, 20 δ, 4 φ", "spin": 2, "S²": 2.01, "highest_filled_level_eV": -4.91, "dipole_D": -3.73, "starts_tried": 22}, {"distance_Å": 0.5, "screening": 0.0486, "electrons": "36 σ, 40 π, 20 δ, 2 φ", "spin": 0, "S²": 1.0, "highest_filled_level_eV": -5.86, "dipole_D": -4.1, "spin_in_other_methods": {"LDA": 2, "PBE0": 2, "ωB97M-V": 2, "Hartree–Fock": 2}, "next_configuration_eV": 0.82, "starts_tried": 23}, {"distance_Å": 0.6, "screening": 0.0332, "electrons": "38 σ, 40 π, 20 δ", "spin": 0, "S²": 0.0, "highest_filled_level_eV": -5.11, "dipole_D": 2.69, "next_configuration_eV": 0.65, "starts_tried": 20}, {"distance_Å": 0.7, "screening": 0.0223, "electrons": "38 σ, 44 π, 16 δ", "spin": 0, "S²": 0.0, "highest_filled_level_eV": -3.67, "dipole_D": 1.56, "spin_in_other_methods": {"Hartree–Fock": 2}, "next_configuration_eV": 0.74, "starts_tried": 18}, {"distance_Å": 0.8, "screening": 0.0154, "electrons": "38 σ, 44 π, 16 δ", "spin": 0, "S²": 0.0, "highest_filled_level_eV": -5.35, "dipole_D": 2.88, "starts_tried": 6}, {"distance_Å": 0.9, "screening": 0.0109, "electrons": "38 σ, 44 π, 16 δ", "spin": 0, "S²": 0.0, "highest_filled_level_eV": -5.17, "dipole_D": 3.23, "starts_tried": 5}, {"distance_Å": 1.0, "screening": 0.00782, "electrons": "38 σ, 44 π, 16 δ", "spin": 0, "S²": 0.0, "highest_filled_level_eV": -5.56, "dipole_D": 2.09, "starts_tried": 7}, {"distance_Å": 1.1, "screening": 0.00554, "electrons": "38 σ, 44 π, 16 δ", "spin": 0, "S²": 0.0, "highest_filled_level_eV": -5.79, "dipole_D": 0.23, "starts_tried": 9}, {"distance_Å": 1.2, "screening": 0.00388, "electrons": "38 σ, 44 π, 16 δ", "spin": 0, "S²": 0.0, "highest_filled_level_eV": -5.22, "dipole_D": -0.17, "next_configuration_eV": 0.43, "starts_tried": 11}, {"distance_Å": 1.3, "screening": 0.00269, "electrons": "39 σ, 43 π, 16 δ", "spin": 2, "S²": 2.0, "highest_filled_level_eV": -4.8, "dipole_D": 0.07, "next_configuration_eV": 0.05, "starts_tried": 16}, {"distance_Å": 1.4, "screening": 0.00182, "electrons": "40 σ, 42 π, 16 δ", "spin": 2, "S²": 2.01, "highest_filled_level_eV": -5.45, "dipole_D": -0.33, "next_configuration_eV": 0.8, "starts_tried": 15}, {"distance_Å": 1.5, "screening": 0.00121, "electrons": "40 σ, 42 π, 16 δ", "spin": 2, "S²": 2.01, "highest_filled_level_eV": -5.55, "dipole_D": -0.65, "next_configuration_eV": 0.97, "starts_tried": 14}, {"distance_Å": 1.6, "screening": 0.00077, "electrons": "40 σ, 42 π, 16 δ", "spin": 2, "S²": 2.01, "highest_filled_level_eV": -5.53, "dipole_D": -0.85, "next_configuration_eV": 0.98, "starts_tried": 16}, {"distance_Å": 1.8, "screening": 0.000244, "electrons": "40 σ, 42 π, 16 δ", "spin": 2, "S²": 2.01, "highest_filled_level_eV": -5.27, "dipole_D": -1.13, "next_configuration_eV": 0.66, "starts_tried": 18}, {"distance_Å": 2.0, "screening": -1.62e-05, "electrons": "40 σ, 42 π, 16 δ", "spin": 2, "S²": 2.01, "highest_filled_level_eV": -5.02, "dipole_D": -1.56, "next_configuration_eV": 0.22, "starts_tried": 20}, {"distance_Å": 2.2, "screening": -0.000142, "electrons": "40 σ, 43 π, 15 δ", "spin": 2, "S²": 2.01, "highest_filled_level_eV": -5.19, "dipole_D": -2.83, "next_configuration_eV": 0.04, "starts_tried": 20}]}, "convergence_with_the_basis": [{"distance_Å": 0.5, "r²SCAN_eV": {"double_zeta": 3374.4, "triple_zeta": 3336.2, "quadruple_zeta": 3316.8}, "triple_over_quadruple_in_%": 0.6}, {"distance_Å": 1.0, "r²SCAN_eV": {"double_zeta": 273.3, "triple_zeta": 268.5, "quadruple_zeta": 267.3}, "triple_over_quadruple_in_%": 0.4}, {"distance_Å": 1.5, "r²SCAN_eV": {"double_zeta": 28.27, "triple_zeta": 27.6, "quadruple_zeta": 27.45}, "triple_over_quadruple_in_%": 0.5}, {"distance_Å": 1.8, "r²SCAN_eV": {"double_zeta": 4.9, "triple_zeta": 4.657, "quadruple_zeta": 4.591}, "triple_over_quadruple_in_%": 1.4}], "against_VASP": {"about": "How close VASP's PAW files can come. These are other runs than those above: r²SCAN without spin and with Fermi smearing of 0.3 eV, for the pair and its atoms, so that both codes treat spin and occupations alike. The values are free energies. VASP had its PBE-made files, a cubic box of 11 Å and the stated cutoff. Its error is against PySCF with all electrons, and includes those of its frozen cores, its overlapping spheres, its cutoff and its box, and that of PySCF's basis. The box's reached 3.5% in tests with Cs, at 3 eV. VASP's error is given as a percentage only where the all-electron repulsion is over 3 eV. A null is a run that didn't converge or finish, as VASP's may not where its spheres overlap far.", "values": [{"distance_Å": 1.1, "all_electrons_eV": 173.0, "VASP_eV": {"Rh and I at 400 eV": 62.05, "Rh_pv and I at 400 eV": 80.37, "Rh_sv_GW and I_sv_GW at 900 eV": 174.0}, "error_in_%": {"Rh and I at 400 eV": -64.1, "Rh_pv and I at 400 eV": -53.6, "Rh_sv_GW and I_sv_GW at 900 eV": 0.5}}, {"distance_Å": 1.2, "all_electrons_eV": 110.9, "VASP_eV": {"Rh and I at 400 eV": 47.41, "Rh_pv and I at 400 eV": 58.65, "Rh_sv_GW and I_sv_GW at 900 eV": 112.0}, "error_in_%": {"Rh and I at 400 eV": -57.2, "Rh_pv and I at 400 eV": -47.1, "Rh_sv_GW and I_sv_GW at 900 eV": 1.0}}, {"distance_Å": 1.3, "all_electrons_eV": 70.87, "VASP_eV": {"Rh and I at 400 eV": 37.2, "Rh_pv and I at 400 eV": 43.76, "Rh_sv_GW and I_sv_GW at 900 eV": 72.27}, "error_in_%": {"Rh and I at 400 eV": -47.5, "Rh_pv and I at 400 eV": -38.2, "Rh_sv_GW and I_sv_GW at 900 eV": 2.0}}, {"distance_Å": 1.4, "all_electrons_eV": 44.7, "VASP_eV": {"Rh and I at 400 eV": 28.9, "Rh_pv and I at 400 eV": 32.19, "Rh_sv_GW and I_sv_GW at 900 eV": 45.63}, "error_in_%": {"Rh and I at 400 eV": -35.3, "Rh_pv and I at 400 eV": -28.0, "Rh_sv_GW and I_sv_GW at 900 eV": 2.1}}, {"distance_Å": 1.5, "all_electrons_eV": 27.66, "VASP_eV": {"Rh and I at 400 eV": 20.97, "Rh_pv and I at 400 eV": 22.35, "Rh_sv_GW and I_sv_GW at 900 eV": 28.01}, "error_in_%": {"Rh and I at 400 eV": -24.2, "Rh_pv and I at 400 eV": -19.2, "Rh_sv_GW and I_sv_GW at 900 eV": 1.3}}, {"distance_Å": 1.6, "all_electrons_eV": 16.6, "VASP_eV": {"Rh and I at 400 eV": 13.86, "Rh_pv and I at 400 eV": 14.45, "Rh_sv_GW and I_sv_GW at 900 eV": 16.64}, "error_in_%": {"Rh and I at 400 eV": -16.5, "Rh_pv and I at 400 eV": -12.9, "Rh_sv_GW and I_sv_GW at 900 eV": 0.2}}, {"distance_Å": 1.8, "all_electrons_eV": 4.673, "VASP_eV": {"Rh and I at 400 eV": 4.146, "Rh_pv and I at 400 eV": 4.308, "Rh_sv_GW and I_sv_GW at 900 eV": 4.606}, "error_in_%": {"Rh and I at 400 eV": -11.3, "Rh_pv and I at 400 eV": -7.8, "Rh_sv_GW and I_sv_GW at 900 eV": -1.4}}, {"distance_Å": 2.0, "all_electrons_eV": -0.351, "VASP_eV": {"Rh and I at 400 eV": -0.518, "Rh_pv and I at 400 eV": -0.479, "Rh_sv_GW and I_sv_GW at 900 eV": -0.396}}, {"distance_Å": 2.2, "all_electrons_eV": -2.305, "VASP_eV": {"Rh and I at 400 eV": -2.383, "Rh_pv and I at 400 eV": -2.362, "Rh_sv_GW and I_sv_GW at 900 eV": -2.323}}, {"distance_Å": 2.4, "all_electrons_eV": -2.87, "VASP_eV": {"Rh and I at 400 eV": -2.911, "Rh_pv and I at 400 eV": -2.889, "Rh_sv_GW and I_sv_GW at 900 eV": -2.873}}]}, "run_times": ["a free atom's levels in PySCF, in r²SCAN and then Hartree–Fock, to choose its frozen core, 2 runs (1 atoms): 10 to 23 s each on 16 vCPUs (AMD EPYC).", "all-electron runs of a free atom in PySCF: a search of its configurations in r²SCAN, and then LDA, PBE0, ωB97M-V, Hartree–Fock, MP2 and CCSD(T), 2 runs (1 atoms): 57 to 264 s each on 16 vCPUs (AMD EPYC).", "all-electron runs of the pair at each distance in PySCF: a search of its configurations in r²SCAN, and then LDA, PBE0, ωB97M-V, Hartree–Fock, MP2 and CCSD(T) (2 atoms): 4,428 s on 32 vCPUs (AMD EPYC).", "a search of the pair's configurations, in all-electron Hartree–Fock in PySCF (2 atoms): 2,970 s on 16 vCPUs (Intel Xeon).", "all-electron runs of a free atom in PySCF, from each high-spin filling of its s and d orbitals: r²SCAN, LDA, PBE0, ωB97M-V, Hartree–Fock, MP2 and CCSD(T) (1 atoms): 146 s on 16 vCPUs (AMD EPYC).", "all-electron r²SCAN single points without spin in PySCF, of the pair and its atoms (2 atoms): 268 s on 16 vCPUs (AMD EPYC)."]}